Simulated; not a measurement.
{"formula": "Li2CePmSe4", "space_group": "P2/m", "property": "magnetic ground state among collinear orders", "method": {"name": "r²SCAN", "program": "our DFT code", "known_error": "On compounds of Ce, Yb and the actinides in our tests, it told rightly whether a magnet has a net moment or is an antiferromagnet in 29 of 41, and gave moments to 30 of 43 that have no magnetic order. Its competing phases and elements may have used any of our builds. Put on one zero, their energies agreed within 0.13 meV per atom in nine of ten, but about one magnetic run in fifty ended in another state."}, "notes": ["The moments are spins alone, and a site's is that within a sphere whose radius is about 0.4 of its atom's shortest bond.", "Pm is calculated as trivalent, with its 4f electrons held in the core, so their moment and levels are left out. Its PAW file is pslibrary's, regenerated with an added f projector that was set by agreement with VASP.", "r²SCAN leaves the 4f electron of trivalent Ce at the Fermi level, which can make an insulator a metal. A partly filled 4f shell has several states in r²SCAN, and a calculation can end in one that is up to 0.1 eV per atom above the lowest.", "Beside the open 4f shell of trivalent Ce, Eu or Yb, the gap in r²SCAN usually opens at the 4f levels, and was 4 to 8 times too narrow in our tests on five oxides.", "The moment on Ce is the spin alone, without the orbital moment, which opposes the spin and is usually larger."], "caution": "Some of these results are doubtful; see the notes after them.", "values": {"magnetic_order_without_the_4f_moments_of_Pm": "antiferromagnetic", "kind_of_order_is_decided_in_this_method": false, "net_moment_without_the_4f_moments_of_Pm_μB_per_formula_unit": 0.0, "site_moments_without_the_4f_moments_of_Pm_μB": {"Ce": [1.01, -1.01]}, "list_of_orders": [{"order": "the ground state's order (spins opposed in all of the Ce–Ce pairs at 4.21 Å, none at 6.96 Å and none at 7.29 Å)", "energy_meV_per_magnetic_atom": -0.3}, {"order": "spins opposed in all of the Ce–Ce pairs at 4.21 Å, all at 6.96 Å and none at 7.29 Å", "energy_meV_per_magnetic_atom": -0.2}, {"order": "spins opposed in all of the Ce–Ce pairs at 4.21 Å, none at 6.96 Å and all at 7.29 Å", "energy_meV_per_magnetic_atom": -0.1}, {"order": "parallel spins", "energy_meV_per_magnetic_atom": 0}]}, "structure": {"cell": {"a": 6.956, "b": 4.21, "c": 7.294, "beta": 110.43}, "sites": [["Li", "1a", 0, 0, 0], ["Li", "1f", 0, 0.5, 0.5], ["Ce", "1e", 0.5, 0.5, 0], ["Pm", "1g", 0.5, 0, 0.5], ["Se", "2m", 0.2422, 0, 0.7443], ["Se", "2n", 0.2433, 0.5, 0.2507]], "relaxed_in": "r²SCAN", "starting_structure": "a calculated one from the Alexandria database"}, "ground_state": {"method": "r²SCAN", "program": "our DFT code", "energy_above_hull_meV_per_atom": 0}, "notes_on_the_results": {"notes": ["By their coarse meshes of k-points, the list's energies can be several meV off.", "The magnetic order is undecided, since the lowest states are too close to rank with confidence. One of them has a net moment of 1.0 μB per formula unit, and the values are for another. Spins are opposed in all of the Ce–Ce pairs at 4.21 Å. The spins form alternating (010) layers, 4.2 Å apart.", "This is the lowest state found from nine collinear starts. The list's distances and energies, per Ce, are from rougher runs with fewer k-points, on the structure relaxed from parallel spins. With the full k-points, and relaxed only where that promised a gain, this state lies 0.4 meV per Ce below parallel spins. Relaxing this order promised next to no gain, so its structure is the one to which the parallel start relaxed. The gap depends on the order: in r²SCAN and on the same k-points, another state, with a net moment of 1.0 μB per formula unit, has a gap that is 0.07 eV narrower. The list leaves out further states, from +0.1 up."]}}